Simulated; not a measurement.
{"formula": "Ba2MgO3", "space_group": "C2/c", "property": "lattice thermal conductivity", "of": {"temperature_K": 600}, "method": {"name": "the phonons' Boltzmann equation with three-phonon, four-phonon and isotope scattering, and wave-like tunnelling between branches, on forces from r²SCAN", "program": "The DFT code, phono3py 4.13 and FourPhonon 1.3, with our own scripts for the force constants", "known_error": "In our tests near 300 K, some in PBEsol, crystals that were too anharmonic for this method or had imaginary modes came out at 0.3 to 4 times the measured value."}, "notes": ["The crystal is taken as perfectly ordered, and any mixing of its elements on one kind of site, as in a solid solution, would usually lower the conductivity, and greatly if their masses differ widely.", "An element's sites are numbered in the order in which the structure lists them.", "Wavevectors q are in the reciprocal axes of the conventional cell.", "The remaining notes are on the crystal's structure and ground state.", "The gap in r²SCAN is typically 20 to 30% too narrow, by our tests."], "caution": "Some of these results are doubtful; see the notes after them.", "structure": {"cell": {"a": 5.905, "b": 11.415, "c": 12.616, "beta": 93}, "sites": [["Ba", "8f", 0.2358, 0.2054, 0.3496], ["Ba", "8f", 0.2417, 0.1064, 0.9247], ["Mg", "8f", 0.2342, 0.4992, 0.8342], ["O", "4e", 0, 0.002, 0.25], ["O", "4e", 0, 0.413, 0.25], ["O", "8f", 0.1758, 0.3319, 0.8677], ["O", "8f", 0.2214, 0.0973, 0.5368]], "relaxed_in": "r²SCAN", "starting_structure": "a calculated one from the Materials Project"}, "values": {"conductivity_W_per_m_K": null}, "ground_state": {"method": "r²SCAN", "program": "dft", "energy_above_hull_meV_per_atom": 31, "magnetic_order": "none"}, "notes_on_the_results": {"notes": ["The conductivity isn't settled, since at 600 K the calculated widths of its phonons are on average 8.5% of their frequencies, and we trust this perturbation theory only up to 8%. The fitted force constants give no imaginary phonon.", "The solution itself came to 1.32 W/(m K), as a mean over directions. That and the figures below may be far off, and count as no values. In our tests, crystals that were too anharmonic mostly came out at 0.4 to 0.9 times their measured conductivities, but CuI at 4 times. The force constants were fitted to the forces in 70 randomly displaced supercells, with Born charges found by perturbation theory with r²SCAN.", "By direction, the solution came to 1.41 W/(m K) along a, 1.14 along b and 1.40 along c.", "The heat capacity is 2.24 MJ/(m³ K). In displacements as large as classical thermal motion's, the cubic forces are 25% of the harmonic ones. The strongest bonds set that figure, which says little of a loosely held atom. Over all the modes, most of which carry little heat, the phonons' widths are on average 8.5% of their frequencies. Four-phonon collisions make 17% of the scattering of those that carry the heat.", "Half of the heat is carried by phonons below 44 cm⁻¹, and nine tenths below 331, in a spectrum that reaches 678 and whose widest gap runs from 588 to 656. Half is carried by free paths of over 11 nm, in modes that hold 0.54% of the heat capacity. Half is carried by phonons that are faster than 2.4 km/s, and half by those that live longer than 3.5 ps. These medians follow whichever modes still carry the heat, so more scattering can raise them.", "By frequency, in steps of 50 cm⁻¹ from zero, the shares of the heat are 56, 21, 4, 2, 2, 3, 4, 3 and 2%, with 4% above 450. By branch, counted from the lowest at each wavevector, the first 6 carry 17, 25, 15, 4, 10 and 1%, and the other 66 together 28%.", "These are the 8 modes with the largest shares of the heat on this mesh of 270 wavevectors, each with its number of equivalent wavevectors, its frequency, speed and lifetime, and their joint share: branch 3 at q = (0, 1/5, 0), ×2, 30 cm⁻¹, 5.0 km/s, 14 ps, 4.7%; branch 3 at q = (1/9, 0, 0), ×2, 28 cm⁻¹, 4.3 km/s, 15 ps, 4.2%; branch 2 at q = (1/9, 0, 0), ×2, 18 cm⁻¹, 3.0 km/s, 29 ps, 4.0%; branch 1 at q = (1/9, 1/5, 0), ×4, 22 cm⁻¹, 2.6 km/s, 14 ps, 2.7%; branch 3 at q = (1/9, 1/5, 0), ×4, 37 cm⁻¹, 4.0 km/s, 5.6 ps, 2.5%; branch 2 at q = (1/9, 1/5, 0), ×4, 24 cm⁻¹, 2.7 km/s, 12 ps, 2.4%; branch 5 at q = (0, 1/5, 1/3), ×4, 53 cm⁻¹, 4.6 km/s, 3.0 ps, 2.3%; branch 2 at q = (0, 1/5, 1/3), ×4, 29 cm⁻¹, 2.7 km/s, 7.2 ps, 1.9%. The modes nearest Γ also stand for the longer waves that the mesh misses, so their shares, and those of the lowest frequencies, depend on the mesh. The four-phonon rates are sampled at random, so the lifetime and share of a mode that is scattered mostly that way can be far off.", "It would be 12% higher without four-phonon scattering, the same with one isotope of each element, and the same by relaxation times, which treat every collision as resisting the flow. Tunnelling between modes gives 44% of it, or 0.58 W/(m K), which is left out of the shares of the heat above. Our own correction for the longest sound waves, which phono3py's mesh samples poorly, gives 9% of the conductivity. In grains of 100 nm, whose walls scatter every phonon, it is 1.20 W/(m K), or 91% as much. Of the heat in those grains, tunnelling aside, half is carried below 51 cm⁻¹ and nine tenths below 351, and the lowest three branches carry 51%. With the bulk crystal's tunnelling, the conductivity within such a grain is 1.27 W/(m K) along a, 1.03 along b and 1.30 along c. Tunnelling isn't calculated again for the mean values without four-phonon scattering, with one isotope of each element and in grains, but is held at 0.58 W/(m K).", "By the fitted force constants, the lowest optical mode at Γ is 54 cm⁻¹, moving the atoms mostly along a, with 85% of its kinetic energy on Ba (48% on Ba2 and 37% on Ba1); and the lowest mode of the waves that double the cell, at q = (0, 0, 1/2), is 34 cm⁻¹, moving the atoms mostly along b, with 83% of its kinetic energy on Ba (41% on Ba2 and 41% on Ba1) and 11% on O. Under 40 cm⁻¹ the fit can be off by tens of cm⁻¹, and can hide a weak instability.", "At 600 K its phonons are strongly damped. Heat then also shifts their frequencies, which is left out, and can change the value by a third or more.", "A separate calculation of its harmonic spectrum, by frozen waves, found no imaginary mode at its own wavevectors."]}, "run_times": {"this_property": ["Drawing of randomly displaced supercells: 3 s on 4 vCPUs (AMD EPYC).", "r²SCAN single point, 72 runs: from 9 s (72 atoms, 3 k-points) to 36 s (120 atoms, 6 k-points) on 16 vCPUs (AMD EPYC), summing to 20 min.", "r²SCAN single point, 2 runs (72 atoms, 2 k-points): 21 to 22 s each on 4 vCPUs (AMD EPYC).", "r²SCAN DFPT permittivity and Born charges with their ground state (24 atoms, 24 k-points, further k-points of its own for the field's response): 41 s on 16 vCPUs (AMD EPYC).", "phono3py and FourPhonon, phonon Boltzmann transport with three-phonon scattering and randomly sampled four-phonon processes, after a fit of force constants to given forces (24 atoms, 270 three-phonon q-points): 11 min on 16 vCPUs (Intel Xeon).", "Together these used 8.6 vCPU-hours."]}}